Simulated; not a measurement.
{"material": "amorphous SiO₂/largely crystalline HfO₂ with an oxide layer of 75% Be and 25% Sc", "family": "dipole layers between amorphous silica and largely crystalline hafnia", "design": {"dopant": "Sc", "codopant": "Be", "share": 75}, "added_cations_1e14_per_cm2": {"Be": 5.44, "Sc": 1.81}, "method": "Learned potentials made this structure. NEP89 quenched the two films, and PET-MAD relaxed them, and then, with every mass set to 25 u, melted the middle of the stack at 5000 K, held it at 3200 K for 4.5 ps, cooled it to 1400 K in 9 ps and then to 100 K, and relaxed it. r²SCAN at 500 eV (PAW, Γ point, dipole correction) then relaxed it for up to 12 steps, towards 0.12 eV/Å. Atoms tagged 0 stayed where the potentials put them, and those tagged 2 moved as one body. The undoped stacks' and crystalline oxides' values were calculated beforehand in the DFT code, with the same PAW files. A threshold shift is the vacuum step of a blank, which is the same stack with a layer of HfO₂, less this stack's.", "check_against_measurements": "This method missed its check: for six elements, differences between mean shifts were 0.32 V off, where 0.25 was allowed and predicting no change gives 0.44. That supports a large change's direction, and not its size. The other quantities are unchecked. No measured shift was compared for Be. Measured with Sc alone, in other stacks: −0.05 V for a whole film of its oxide, with fixed charge taken out (Adachi et al., ECS Transactions 11(4), 157, 2007).", "limits": "There is no silicon channel, gate metal or fixed charge, and the layer was put at the interface by hand. The potentials have no explicit long-range electrostatics. PET-MAD's energies favour large dipoles more than r²SCAN's do, so it probably exaggerates differences between layers. The slab's free faces can set its gap. The melt's height is fixed by an assumed volume for each oxide, which the added thickness mostly repeats.", "note": "This is one small glass. Its step scatters from glass to glass by 0.6 to 1.2 V, depending on the layer, so only the mean of many is a prediction. A state's shares are as the DFT code divides it among the atoms, and another division would give other shares.", "zero_of_the_shifts": "The blank only adds HfO₂ to HfO₂, which should shift nothing, yet its vacuum step lies 0.26 ± 0.05 V from that of the stack with no layer, for an unknown cause. So the zero of these shifts is unsure by about that much, and those from the blank were mostly more negative than the measured ones.", "threshold_shift_of_all_cells_V": {"mean": 0.051, "standard_error": 0.065, "cells": 128, "mean_from_the_stack_with_no_layer": 0.316}, "r2SCAN": {"vacuum_step_hafnia_less_silica_eV": -1.882, "slab_gap_eV": 4.171, "highest_filled_state_shares": {"O": 0.95, "Si": 0.03, "Hf": 0.0, "Be": 0.01, "Sc": 0.01}, "lowest_empty_state_shares": {"O": 0.41, "Si": 0.0, "Hf": 0.58, "Be": 0.0, "Sc": 0.0}, "threshold_shift_V": -0.062, "largest_force_left_eV_per_angstrom": 0.116, "dopants": {"Be": {"effective_coordination_number": 3.2, "oxygen_bond_angstrom": 1.558, "share_of_its_oxygens_on_Si": 0.58, "share_of_its_oxygens_on_Hf": 0.53}, "Sc": {"effective_coordination_number": 5.03, "oxygen_bond_angstrom": 2.098, "share_of_its_oxygens_on_Si": 0.45, "share_of_its_oxygens_on_Hf": 0.55}}, "Si_O_Si_bridges": 39, "oxygens_on_one_Si": 18, "O_O_bonds": 0}, "structure_from_the_learned_potentials": {"cell_angstrom": [10.5, 10.5, 28.0], "elements": "O O O O O Si Si O Si Si Si Si O O O O O O Si O O O Si O Si Si O Si Si O O O O O O Si O O O O Si O O O O Si Si Si O O O Si Si Si O O O O O O O Si O O O Si O O Si Si O O Hf Hf O Hf Hf O Hf O O O O O Hf O O O O Hf O O Hf Hf Hf Hf Hf O Hf O O Hf Hf O O O O O O O O Hf O O Hf O Hf O O O O O Hf O O Hf O O O O O Hf O O O O Hf O Hf O O O Hf O Be O Be Sc O O O O Be Sc O O Be Be Be O O", "tags": "11100010101011010011110001001100010111001110101101010011110111000111000021212112221112111112212111112221211122222222222121111112212221112112122211111111111111111", "positions_angstrom": [[7.492, 0.512, 10.046], [1.178, 7.836, 9.795], [1.638, 7.148, 12.798], [3.056, 2.138, 5.403], [9.836, 2.84, 7.696], [6.588, 8.017, 8.653], [7.988, 7.536, 11.003], [6.633, 6.939, 7.449], [2.732, 8.194, 9.489], [5.746, 5.693, 6.961], [4.239, 2.489, 13.782], [9.728, 3.36, 6.142], [9.699, 9.935, 10.595], [6.228, 7.619, 13.718], [7.892, 8.933, 8.498], [3.202, 1.674, 10.399], [4.562, 0.267, 6.57], [6.863, 2.815, 7.636], [5.431, 6.172, 13.798], [1.522, 3.118, 11.779], [9.733, 1.381, 12.686], [6.656, 7.252, 10.096], [1.737, 2.535, 6.237], [1.404, 1.349, 7.313], [3.181, 6.99, 6.816], [0.214, 6.523, 9.952], [0.522, 5.616, 8.645], [4.098, 9.515, 7.437], [10.258, 10.458, 12.047], [9.646, 1.095, 15.543], [2.936, 9.624, 8.589], [5.341, 8.984, 8.326], [10.031, 4.957, 6.267], [1.405, 0.409, 11.914], [1.696, 6.51, 6.415], [1.708, 1.811, 10.947], [3.427, 8.106, 10.971], [2.971, 8.5, 16.471], [3.284, 7.019, 8.451], [5.412, 4.876, 8.322], [4.69, 1.878, 10.995], [0.598, 1.683, 9.783], [8.436, 6.997, 12.455], [1.871, 3.975, 7.005], [2.007, 4.226, 19.072], [6.883, 3.196, 6.041], [3.282, 9.303, 15.064], [2.621, 4.222, 15.681], [3.531, 8.483, 6.314], [0.355, 4.514, 13.594], [0.426, 2.668, 5.281], [3.144, 7.526, 12.506], [5.512, 3.273, 8.436], [0.095, 1.511, 8.268], [9.217, 7.192, 10.012], [5.191, 6.345, 15.465], [0.288, 5.582, 11.261], [5.358, 2.172, 14.909], [6.562, 4.777, 5.912], [5.557, 2.724, 9.924], [5.231, 0.343, 11.18], [8.645, 10.142, 9.326], [9.449, 0.382, 8.171], [4.343, 6.039, 6.236], [8.344, 2.953, 5.434], [6.802, 0.065, 11.458], [4.828, 2.8, 12.311], [6.302, 4.894, 13.521], [0.892, 5.282, 7.107], [4.426, 1.811, 6.194], [4.299, 2.592, 7.617], [5.72, 2.302, 5.346], [7.269, 1.781, 22.289], [0.328, 3.468, 18.204], [2.016, 0.638, 22.708], [1.309, 7.154, 16.708], [3.768, 1.788, 22.288], [1.725, 1.74, 18.428], [8.811, 5.668, 16.637], [2.013, 5.891, 22.716], [0.265, 3.041, 20.71], [9.016, 8.331, 22.658], [10.211, 9.279, 13.11], [9.75, 1.684, 18.157], [3.416, 2.774, 18.653], [5.52, 0.637, 22.712], [7.358, 2.003, 17.202], [2.144, 9.58, 19.057], [5.347, 4.197, 19.01], [5.78, 0.979, 16.384], [1.314, 3.338, 16.111], [0.263, 5.566, 20.902], [3.763, 7.041, 22.286], [6.474, 8.241, 15.686], [9.016, 9.699, 21.18], [10.151, 2.942, 14.683], [7.316, 8.767, 18.542], [5.614, 7.597, 17.681], [7.238, 3.441, 18.554], [8.58, 5.578, 14.735], [9.013, 5.889, 22.719], [0.265, 1.784, 22.289], [5.517, 9.702, 21.183], [4.628, 1.426, 17.845], [5.515, 5.893, 22.716], [3.293, 6.634, 18.224], [6.996, 9.875, 16.889], [0.16, 5.702, 17.515], [7.268, 0.316, 20.891], [5.515, 3.079, 22.663], [9.016, 3.076, 22.672], [2.015, 9.705, 21.18], [2.012, 8.332, 22.652], [0.265, 8.292, 20.699], [7.266, 7.038, 22.288], [0.265, 0.319, 20.894], [9.015, 4.448, 21.197], [7.275, 3.039, 20.71], [5.512, 8.334, 22.658], [2.344, 5.8, 15.677], [3.766, 8.293, 20.7], [4.158, 6.277, 12.817], [0.373, 0.006, 18.481], [8.996, 4.253, 19.022], [3.615, 8.639, 13.621], [4.906, 5.663, 17.39], [3.312, 1.221, 13.55], [7.27, 8.288, 20.702], [3.765, 5.565, 20.903], [8.084, 8.857, 14.647], [3.769, 0.319, 20.896], [5.516, 4.453, 21.194], [2.017, 3.079, 22.664], [5.498, 9.559, 19.132], [9.347, 3.54, 16.478], [4.839, 9.777, 15.509], [0.264, 7.04, 22.286], [9.027, 9.677, 19.073], [3.811, 8.513, 18.541], [9.014, 0.632, 22.71], [6.954, 4.965, 17.259], [7.268, 5.565, 20.902], [2.013, 4.452, 21.192], [3.767, 3.041, 20.706], [7.677, 4.533, 13.976], [3.734, 3.984, 16.913], [7.65, 8.188, 13.279], [10.038, 9.524, 15.109], [7.172, 0.889, 12.749], [8.02, 7.482, 17.09], [3.339, 3.744, 14.328], [8.333, 3.133, 13.845], [0.823, 4.383, 12.103], [10.363, 6.526, 13.359], [0.048, 7.386, 15.235], [0.35, 9.196, 17.029], [2.188, 0.318, 13.367], [8.279, 1.821, 13.029], [8.943, 1.833, 16.801], [7.399, 9.009, 11.725], [1.871, 10.08, 14.719]]}, "structure_after_r2SCAN": {"cell_angstrom": [10.5, 10.5, 28.0], "elements": "O O O O O Si Si O Si Si Si Si O O O O O O Si O O O Si O Si Si O Si Si O O O O O O Si O O O O Si O O O O Si Si Si O O O Si Si Si O O O O O O O Si O O O Si O O Si Si O O Hf Hf O Hf Hf O Hf O O O O O Hf O O O O Hf O O Hf Hf Hf Hf Hf O Hf O O Hf Hf O O O O O O O O Hf O O Hf O Hf O O O O O Hf O O Hf O O O O O Hf O O O O Hf O Hf O O O Hf O Be O Be Sc O O O O Be Sc O O Be Be Be O O", "tags": "11100010101011010011110001001100010111001110101101010011110111000111000021212112221112111112212111112221211122222222222121111112212221112112122211111111111111111", "positions_angstrom": [[7.408, 0.534, 9.972], [1.12, 7.874, 9.714], [1.445, 7.312, 12.758], [3.056, 2.138, 5.403], [9.836, 2.84, 7.696], [6.588, 8.017, 8.653], [7.937, 7.565, 10.964], [6.633, 6.939, 7.449], [2.689, 8.205, 9.454], [5.746, 5.693, 6.961], [4.091, 2.594, 13.723], [9.728, 3.36, 6.142], [9.621, 9.999, 10.595], [6.051, 7.672, 13.597], [7.892, 8.933, 8.498], [3.132, 1.688, 10.356], [4.562, 0.267, 6.57], [6.863, 2.815, 7.636], [5.238, 6.239, 13.715], [1.499, 3.197, 11.735], [9.644, 1.516, 12.631], [6.615, 7.232, 10.076], [1.737, 2.535, 6.237], [1.404, 1.349, 7.313], [3.181, 6.99, 6.816], [0.176, 6.558, 9.913], [0.522, 5.616, 8.645], [4.098, 9.515, 7.437], [10.154, 10.568, 12.03], [9.445, 1.174, 15.493], [2.936, 9.624, 8.589], [5.341, 8.984, 8.326], [10.031, 4.957, 6.267], [1.303, 0.49, 11.908], [1.696, 6.51, 6.415], [1.656, 1.868, 10.932], [3.325, 8.161, 10.954], [2.765, 8.595, 16.393], [3.284, 7.019, 8.451], [5.412, 4.876, 8.322], [4.614, 1.895, 10.959], [0.541, 1.722, 9.785], [8.337, 7.049, 12.43], [1.871, 3.975, 7.005], [1.79, 4.359, 18.95], [6.883, 3.196, 6.041], [3.086, 9.411, 15.006], [2.419, 4.336, 15.565], [3.531, 8.483, 6.314], [0.224, 4.554, 13.526], [0.426, 2.668, 5.281], [2.968, 7.618, 12.474], [5.512, 3.273, 8.436], [0.095, 1.511, 8.268], [9.174, 7.213, 9.99], [4.991, 6.447, 15.371], [0.244, 5.631, 11.229], [5.219, 2.304, 14.847], [6.562, 4.777, 5.912], [5.536, 2.719, 9.922], [5.145, 0.358, 11.149], [8.6, 10.174, 9.305], [9.449, 0.382, 8.171], [4.343, 6.039, 6.236], [8.344, 2.953, 5.434], [6.721, 0.09, 11.384], [4.701, 2.847, 12.254], [6.096, 4.953, 13.444], [0.892, 5.282, 7.107], [4.426, 1.811, 6.194], [4.299, 2.592, 7.617], [5.72, 2.302, 5.346], [7.041, 1.92, 22.157], [0.108, 3.592, 18.108], [1.788, 0.777, 22.576], [1.102, 7.239, 16.63], [3.54, 1.927, 22.156], [1.52, 1.862, 18.306], [8.616, 5.78, 16.519], [1.785, 6.03, 22.584], [0.037, 3.18, 20.578], [8.788, 8.47, 22.526], [10.045, 9.412, 13.1], [9.53, 1.816, 18.08], [3.192, 2.905, 18.531], [5.292, 0.777, 22.58], [7.16, 2.105, 17.104], [1.927, 9.714, 18.936], [5.137, 4.341, 18.894], [5.586, 1.083, 16.309], [1.121, 3.44, 16.002], [0.035, 5.706, 20.77], [3.535, 7.18, 22.154], [6.246, 8.335, 15.575], [8.788, 9.838, 21.047], [9.974, 3.003, 14.6], [7.106, 8.878, 18.414], [5.406, 7.701, 17.584], [7.023, 3.564, 18.422], [8.39, 5.625, 14.63], [8.785, 6.028, 22.587], [0.037, 1.923, 22.157], [5.289, 9.842, 21.051], [4.439, 1.571, 17.755], [5.287, 6.033, 22.583], [3.078, 6.752, 18.121], [6.809, 9.975, 16.761], [-0.04, 5.78, 17.418], [7.04, 0.455, 20.759], [5.287, 3.219, 22.531], [8.788, 3.215, 22.539], [1.787, 9.844, 21.048], [1.784, 8.472, 22.52], [0.037, 8.432, 20.567], [7.038, 7.178, 22.156], [0.037, 0.459, 20.761], [8.787, 4.588, 21.064], [7.047, 3.178, 20.578], [5.284, 8.473, 22.526], [2.119, 5.912, 15.55], [3.538, 8.432, 20.568], [3.929, 6.336, 12.787], [0.155, 0.128, 18.356], [8.761, 4.398, 18.9], [3.448, 8.732, 13.581], [4.707, 5.78, 17.3], [3.182, 1.305, 13.539], [7.042, 8.427, 20.57], [3.537, 5.705, 20.771], [7.869, 8.93, 14.554], [3.541, 0.458, 20.764], [5.288, 4.593, 21.062], [1.789, 3.218, 22.531], [5.281, 9.691, 18.994], [9.136, 3.632, 16.376], [4.637, 9.89, 15.45], [0.036, 7.18, 22.153], [8.805, 9.806, 18.95], [3.592, 8.64, 18.422], [8.786, 0.772, 22.577], [6.751, 5.073, 17.126], [7.04, 5.704, 20.77], [1.785, 4.591, 21.06], [3.539, 3.18, 20.574], [7.478, 4.593, 13.882], [3.52, 4.119, 16.806], [7.487, 8.228, 13.202], [9.778, 9.594, 15.066], [7.111, 0.919, 12.666], [7.805, 7.585, 16.978], [3.169, 3.846, 14.232], [8.162, 3.217, 13.739], [0.75, 4.433, 12.058], [10.222, 6.55, 13.313], [-0.205, 7.437, 15.187], [0.142, 9.271, 16.948], [2.043, 0.423, 13.35], [8.164, 1.914, 12.928], [8.738, 1.961, 16.718], [7.308, 9.036, 11.647], [1.693, 10.2, 14.681]]}, "run_times": ["melt and quench of 2 cells with the learned potential PET-MAD, 64 runs (161 atoms): 1,920 to 4,810 s each on 4 vCPUs (AMD EPYC, Intel Xeon).", "r²SCAN relaxation, 128 runs (161 atoms): 111 to 1,269 s each on 16 vCPUs (AMD EPYC, Intel Xeon).", "HSE06 single point, 4 runs (161 atoms): 605 to 812 s each on 16 vCPUs (AMD EPYC, Intel Xeon)."]}